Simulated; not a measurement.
{"formula": "C10H8Cl2N2O2", "space_group": "Cc", "property": "spin–orbit splittings at the band edges", "method": {"name": "r²SCAN with spin–orbit coupling", "program": "dft", "known_error": "In our tests on 11 semiconductors with no atom heavier than tellurium, r²SCAN's split-off energies were typically 5% under the measured ones (in Carrier and Wei, arXiv:cond-mat/0403409), while its gaps are usually too narrow, and its spin splittings have had only one test against measurement (Sakano et al., arXiv:1205.3005)."}, "notes": ["The bands, and so the gap, were made self-consistent with spin–orbit coupling, with no atom moved.", "Coordinates of k are in the reciprocal axes of the conventional cell.", "The remaining notes are on the crystal's structure and ground state.", "In a crystal of molecules, the gap in r²SCAN+rVV10 was typically 35 to 45% narrower than by G₀W₀ in our tests."], "values": {"r²SCAN_gap_without_the_coupling_eV": 3.33, "r²SCAN_gap_with_the_coupling_eV": 3.33, "valence_top_at": "near k = (1, 0, −0.08)", "conduction_bottom_at": "Γ", "valence_spin_splitting_meV": 0, "valence_spin_splitting_coefficient_α_eV_Å": "under 0.05", "conduction_spin_splitting_meV": 0, "conduction_spin_splitting_coefficient_α_eV_Å": "under 0.05"}, "structure": {"cell": {"a": 12.983, "b": 10.769, "c": 7.321, "beta": 103.54}, "sites": [["C", "4a", 0, 0.099, 0], ["C", "4a", 0.05, 0.1574, 0.8609], ["C", "4a", 0.092, 0.2494, 0.2313], ["C", "4a", 0.1021, 0.265, 0.8917], ["C", "4a", 0.1185, 0.3297, 0.0743], ["C", "4a", 0.2133, 0.2231, 0.301], ["C", "4a", 0.2361, 0.3376, 0.1908], ["C", "4a", 0.2529, 0.1052, 0.2388], ["C", "4a", 0.3209, 0.1039, 0.1276], ["C", "4a", 0.3605, 0.2177, 0.0551], ["H", "4a", 0.0356, 0.1123, 0.725], ["H", "4a", 0.0646, 0.305, 0.3346], ["H", "4a", 0.1314, 0.3103, 0.7816], ["H", "4a", 0.2266, 0.0196, 0.2919], ["H", "4a", 0.2462, 0.4211, 0.2775], ["H", "4a", 0.3528, 0.0177, 0.0883], ["H", "4a", 0.3555, 0.4054, 0.0603], ["H", "4a", 0.4789, 0.3846, 0.766], ["O", "4a", 0.4294, 0.2132, 0.9641], ["O", "4a", 0.4385, 0.4905, 0.4543], ["N", "4a", 0.0205, 0.1481, 0.1738], ["N", "4a", 0.3203, 0.3273, 0.0971], ["Cl", "4a", 0.0523, 0.4773, 0.0314], ["Cl", "4a", 0.2633, 0.2313, 0.5539]], "relaxed_in": "r²SCAN+rVV10", "starting_structure": "a measured one from the Crystallography Open Database"}, "ground_state": {"method": "r²SCAN+rVV10", "program": "dft", "energy_above_hull_meV_per_atom": 332, "magnetic_order": "none"}, "notes_on_the_results": {"notes": ["Without the coupling, neither edge is a threefold level that lies clear of the other bands, so no split-off energy is given.", "Spins at the valence edge: the band's two branches lie within 1 meV of each other. Near the zone-boundary point k = (1, 0, 0) they have no splitting that is linear in k, or one with a coefficient under 0.05 eV Å. The fit gives about 0.006, which is too small to be resolved here.", "Spins at the conduction edge: the band's two branches lie within 1 meV of each other. Near Γ they have no splitting that is linear in k, or one with a coefficient under 0.05 eV Å.", "The remaining notes are on the crystal's structure and ground state.", "Another structure of this formula, a measured one (COD 4508711) in space group Fdd2, made of separate C₅H₄ONCl molecules, lies 16 meV per atom below the crystal."]}, "run_times": {"this_property": ["r²SCAN single point, 2 runs (48 atoms): 10 s (24 k-points) and 19 s (80 k-points) on 16 vCPUs.", "r²SCAN single point with band energies, 4 runs (48 atoms, 24 k-points): from 7 s (bands at 8 k-points) to 20 s (bands at 67 k-points) on 16 vCPUs, summing to 51 s.", "r²SCAN+SOC single point with band energies (48 atoms, 24 k-points, with a search for the band edges over many further k-points): 64 s on 16 vCPUs (AMD EPYC).", "Together these used 38 vCPU-minutes."]}}